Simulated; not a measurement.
{"formula": "B", "space_group": "R-3m", "property": "point defect", "of": {"defect": "interstitial Li"}, "method": {"name": "DD-RSH-CAM supercell at one k-point, with the atoms held where r²SCAN left them after a search in PBEsol, and corrected for its size", "program": "VASP 6.6.1, with our DFT code for the band gap and the permittivities, and pydefect 0.10.1 for the correction", "known_error": "This sort of defect wasn't checked systematically, but donors' levels deeper than 0.1 eV were 0.4 eV from measured ones on average, and anion vacancies' 0.2 eV."}, "notes": ["Charges from +1 to −1 were calculated, in a supercell of 96 atoms whose images lie 9.8 Å apart. There, at one mean-value k-point, away from Γ, VASP relaxed seven defect structures with PBEsol, and then, with r²SCAN, the best at each charge that the defect held. A relaxation stops, often at its first step in the second functional, once it is predicted to gain under 4 meV more in the first or 8 meV in the second, and that gain is counted. One that runs out of steps may have up to 50 meV left. The size correction (after Kumagai and Oba) uses a static permittivity of 7.4 to 10.1 by axis.", "Only the nearest neighbours are listed, so longer bonds may be left out.", "The remaining notes are on the crystal's structure and ground state.", "The gap in r²SCAN is typically 20 to 30% too narrow, by our tests."], "caution": "Some of these results are doubtful; see the notes after them.", "values": {"host_band_gap_eV": 2.14, "stable_charges": [1, 0], "further_charges_may_be_stable": true, "transition_levels": [{"charges": "+1/0", "above_valence_band_eV": null, "below_conduction_band_eV": null}]}, "structure": {"cell": {"a": 4.899, "c": 12.514}, "sites": [["B", "18h", 0.1185, 0.8815, 0.3914], ["B", "18h", 0.1371, 0.8629, 0.1424]], "relaxed_in": "r²SCAN", "starting_structure": "a measured one from the Crystallography Open Database"}, "ground_state": {"method": "r²SCAN", "program": "our DFT code", "energy_above_hull_meV_per_atom": 0, "magnetic_order": "none"}, "notes_on_the_results": {"notes": ["VASP then ran DD-RSH-CAM on two of the defect's structures and on the perfect cell, with the atoms held. Those are the states that were stable in r²SCAN or might become so, and the hybrid hasn't tested any other charge. The valence-band top is the perfect cell's highest level, moved by r²SCAN's step from its k-point to the true top, and the gap of 2.1 eV is DD-RSH-CAM's by our DFT code. DD-RSH-CAM's share of exact exchange falls from 100% at short range to 11% at long range, which is the inverse of the crystal's electronic permittivity, and is half way between at 0.3 Å.", "As the Fermi level rises through the gap, the defect's charge goes from +1 to 0. (+1/0) isn't settled: at a charge of 0, no state was found that holds its electron, but with a calculated band mass of 1.6 free-electron masses that would be bound too tightly for a hydrogen-like model. It isn't known whether the defect can turn negative.", "Counting from the valence-band top, the study from r²SCAN's energies, in HSE06's gap of 2.1 eV, has (+1/0) not settled.", "At a charge of +1, it has 18 B at 2.18 to 2.59 Å.", "In DD-RSH-CAM some of the charge is in a band at a charge of 0, so that state is left out.", "These further numbers aren't settled. A state at a charge of 0 isn't counted, since some of the charge is in a band. If it is counted, then by DD-RSH-CAM's own states, at +1 and 0, (+1/0) lies 0.37 eV below the conduction-band bottom. The energy of so spread an electron depends on the cell. At its one k-point, the perfect crystal's lowest empty level lies 0.20 eV above the conduction-band bottom, and the electron gains up to 0.23 eV by exchange with itself.", "The remaining notes are on the crystal's structure and ground state.", "Learned potentials relaxed some other structures of this formula and put them higher, and DFT didn't calculate them, so one may still be lower."]}, "run_times": {"this_property": ["Our DFT code, r²SCAN DFPT permittivity and Born charges with their ground state (12 atoms, 6×6×6 k-mesh, 6×6×6 k-mesh for the density and further k-points of its own for the field's response): 10 s on 16 vCPUs (AMD EPYC).", "Our DFT code, RPA@r²SCAN dielectric matrix at one q-point with its ground state (12 atoms, 9 k-points, 778 empty bands, 150 eV screening cutoff): 6 s on 4 vCPUs (AMD EPYC).", "Our DFT code, DD-RSH-CAM single point (12 atoms, 5×5×5 k-mesh): 8 s on 16 vCPUs (AMD EPYC).", "Our DFT code, DD-RSH-CAM's screened stand-in single point with band energies (12 atoms, 5×5×5 k-mesh, bands at 5 k-points): 16 s on 16 vCPUs (AMD EPYC).", "Our DFT code, r²SCAN single point (12 atoms, 5×5×5 k-mesh): 3 s on 4 vCPUs (AMD EPYC).", "Our DFT code, HSE06 single point with band energies (12 atoms, 5×5×5 k-mesh, bands at 5 k-points): 15 s on 16 vCPUs (AMD EPYC).", "Our DFT code, r²SCAN single point with band energies (12 atoms, 6×6×6 k-mesh, bands at 4 k-points): 8 s on 4 vCPUs (Intel Xeon).", "Our DFT code, r²SCAN DFPT Γ-point phonons, permittivity and Born charges with their ground state (12 atoms, 6×6×6 k-mesh, 6×6×6 k-mesh for the density and further k-points of its own for the field's response): 7 s on 16 vCPUs (AMD EPYC).", "pydefect, finite-size charge corrections, 8 runs: 2 to 3 s each on 4 vCPUs, summing to 18 s.", "Its runs, timed or not, include those on the perfect crystal, and the semilocal search for the defect's structures."]}}